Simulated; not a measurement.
{"formula": "CoF2", "space_group": "Pnma", "property": "orbital make-up of the electronic states", "method": {"name": "r²SCAN+U (U = 2.3 eV on Co), with Löwdin's projections of the states", "program": "our DFT code", "known_error": "In our tests on eleven compounds of Cr to Ni, VASP's U, which acts on other orbitals than our DFT code's, gave the d states 1 to 9 points more of the valence edge, in one made the lowest empty state another band's, and moved the d states' centre up by up to 0.4 eV and the anion's p down by up to 0.6 in the five where those were compared, while another choice of orbitals often changes a share by 10 to 60% of itself."}, "notes": ["Our DFT code projects the states on free atoms' orbitals, made orthogonal by Löwdin's method, and our own script averages over energy, so counts and shares are approximate.", "A shell's centre is the mean energy of the middle 80% of its filled states, over all its element's atoms, and its marks are the means around their 10% and 90% points. Its count includes its share of the bonds, so a formally empty shell has one too.", "What a shell has below the lowest energy that is counted, as in the 2s bands of N, O and F, is left out, so its count can be short.", "Energies are from the valence-band top, and states are counted down to −12 eV. A shell may have gaps between its marks, so its centre is a mean and needn't be a level. Weight in a distant band can pull a mark far out, and the centre too.", "The U lowers the filled states of the shell that it acts on and raises the empty ones, so these figures depend on its size.", "The shares of the highest filled and the lowest empty state are means over any states that are degenerate with them. Those within 0.3 eV can differ, since a flatter band nearby can outweigh that state.", "The rest of the states lies in shells that aren't named, such as most elements' outer s, or in no orbital, as between the atoms. Most metals' empty p shells aren't projected on, so their neighbours' counts and shares take in part of that weight.", "The remaining notes are on the crystal's structure and ground state.", "In our tests on five chlorides and bromides, the gap in r²SCAN with a U was up to 1.5 eV too narrow. We have tested no fluoride, whose gap may be several eV too narrow.", "r²SCAN+U can choose the wrong magnetic order, or give one to a crystal that really has none."], "caution": "The crystal's structure or ground state is in some doubt; see the notes after the results.", "values": {"filled_shells": {"Co 3d": {"electrons_per_atom": 7.1, "centre_eV": -2.09, "lower_mark_eV": -5.4, "upper_mark_eV": -0.1}, "F 2p": {"electrons_per_atom": 5.7, "centre_eV": -4.02, "lower_mark_eV": -5.8, "upper_mark_eV": -1.8}}, "shares_within_0.3_eV_of_the_valence_band_top_percent": {"Co 3d": 87, "F 2p": 12, "the rest": 1}, "shares_within_0.3_eV_of_the_conduction_band_bottom_percent": {"Co 3d": 95, "F 2p": 2, "the rest": 2}, "shares_of_the_highest_filled_state_percent": {"Co 3d": 86, "F 2p": 13}, "shares_of_the_lowest_empty_state_percent": {"Co 3d": 98, "F 2p": 1, "the rest": 1}}, "structure": {"cell": {"a": 9.873, "b": 3.186, "c": 4.593}, "sites": [["Co", "4c", 0.1308, 0.25, 0.0967], ["F", "4c", 0.2586, 0.25, 0.4391], ["F", "4c", 0.486, 0.25, 0.7254]], "relaxed_in": "r²SCAN+U (U = 2.3 eV on Co)", "starting_structure": "a calculated one from the Alexandria database"}, "ground_state": {"method": "r²SCAN+U", "program": "our DFT code", "energy_above_hull_meV_per_atom": 42, "magnetic_order": "antiferromagnetic"}, "notes_on_the_results": {"notes": ["The remaining notes are on the crystal's structure and ground state.", "The crystal's relaxation moved far from the starting structure.", "The crystal lies 42 meV per atom above another structure of this formula, a measured one (COD 2103614) in space group P4_2/mnm.", "The electrons with a U may settle in several states, and this is the lowest that a search found in this cell."]}, "run_times": {"this_property": ["Our DFT code, r²SCAN+U single point with density of states (12 atoms, 144 k-points, 1,224-point k-mesh for the density of states, spin-polarised): 44 s on 16 vCPUs (AMD EPYC)."]}}